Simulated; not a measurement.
{"formula": "CaNiIr2Ga4", "space_group": "R-3m", "property": "Mössbauer parameters", "of": {"nucleus": "193Ir"}, "method": {"name": "r²SCAN", "program": "dft", "known_error": "These runs use's own PAW data, which differ from the ground state's."}, "notes": ["Spin–orbit coupling is left out, which can move the gradients at and beside Ir. In our tests it moved some heavy elements' by next to nothing, and Bi's in Bi₂Se₃ by over half."], "values": {"sites": {"Ir": {"isomer_shift_mm_per_s": 0.25, "quadrupole_splitting_mm_per_s": 0.11}}}, "structure": {"cell": {"a": 4.176, "c": 26.357}, "sites": [["Ca", "3a", 0, 0, 0], ["Ni", "3b", 0, 0, 0.5], ["Ir", "6c", 0, 0, 0.2314], ["Ga", "6c", 0, 0, 0.1341], ["Ga", "6c", 0, 0, 0.4046]], "relaxed_in": "r²SCAN", "starting_structure": "a calculated one from the Alexandria database"}, "ground_state": {"method": "r²SCAN", "program": "dft", "energy_above_hull_meV_per_atom": 73, "magnetic_order": "none"}, "notes_on_the_results": {"notes": ["The parameters are for atoms at rest. Velocities are for the γ ray of 73 keV. The splitting has the sign of eQVzz, for the ground level's tabulated quadrupole moment Q of +751 mb (Stone, IAEA, INDC(NDS)-0833, 2021).", "At Ir, a coarser mesh of k-points changes the quadrupole splitting by 0.06 mm/s.", "So its gradient, in 10²¹ V/m², isn't given as a value: Vzz = +0.73 along c (towards a neighbouring Ga) and η = 0.", "By Löwdin's projections in the DFT code, Ir's d orbitals hold 8.16 electrons, and dxy + dx²−y² − (dxz + dyz)/2 − dz² is −0.03, with z along the axis of Vzz. These counts move charge from anions to cations, so they compare only between sites with like neighbours, and to about 0.03 electron. A positive imbalance makes Vzz more positive, but uneven p orbitals, which aren't counted, often outweigh it.", "The isomer shift is against Ir metal, from the density at the nucleus by a straight line that is fitted to the measured shifts of 7 sites. So few sites make the known error itself unsure, and five of them are complex ions, which we calculated in salts of our own choice."]}, "run_times": {"this_property": ["r²SCAN single point with electric field gradients (8 atoms, 3,200 k-points): 1.7 min on 4 vCPUs (Intel Xeon).", "r²SCAN single point with electric field gradients on a coarser k-mesh as a check (8 atoms, 1,350 k-points): 24 s on 4 vCPUs (Intel Xeon).", "r²SCAN single point (8 atoms, 722 k-points): 31 s on 4 vCPUs (Intel Xeon).", "Together these used 10 vCPU-minutes."]}}